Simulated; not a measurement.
{"series": "added N (3/4 for each (1×1) cell), on bare close-packed faces of the class: metal", "what_changes": "the material, and with it the slab's cell and thickness", "about": "These values are gathered from the members' own records, and the series may have further members that aren't given here. A pair of members is compared in the methods that have both. The methods disagree on it if two put it in opposite orders, each by more than any stated margin, and it's otherwise too close to tell if one is within that margin. Signs are counted likewise. A percentage is null where the mean size is within the margin. Agreement between methods doesn't show that they're right.", "quantities": [{"quantity": "the mean energy of 1/2 N₂(g) → N(surface), in eV", "methods_and_checks": ["r²SCAN+rVV10, on the lowest structures that a search on learned potentials and DFT's relaxations found. A mean or a change counts from the starting surface. RPBE and rev-vdW-DF2 are single points on the r²SCAN+rVV10 structures and lattice, and of those only rev-vdW-DF2 has dispersion. The cell keeps the untreated lattice, so a modified layer can be strained. Energies have no zero-point, thermal or spin–orbit terms, and none is a barrier. Against measurements, r²SCAN+rVV10 overbound atoms on metals by a mean 12% of their bonds (28% for halogens), where RPBE erred by 5%, and its shifts of levels were off by 38%. Both missed our marks."], "members": [{"member": "bare Ag(111), at 10.4 per nm²", "note": "Back bonds broken in the cell: 24. Added atoms that lie beneath a neighbour: 6. Atoms other than H, N, O, S and halogens that lie over 1.2 Å from the starting places that they best match: 24 Ag (up to 1.8 Å). With so many moved, another matching of the atoms could give far fewer broken and new bonds. New bonds among the surface's own atoms: 24 Ag–Ag. A whole plane has slid sideways, and so changed its partners.", "r²SCAN+rVV10": 2.48, "RPBE": 3.01, "rev-vdW-DF2": 2.54}, {"member": "bare Al(111), at 10.9 per nm²", "note": "Back bonds broken in the cell: 9. Added atoms that lie beneath a neighbour: 0. Atoms other than H, N, O, S and halogens that lie over 1.2 Å from the starting places that they best match: 3 Al (up to 1.5 Å).", "r²SCAN+rVV10": -2.04, "RPBE": -1.3, "rev-vdW-DF2": -1.88}, {"member": "bare Cu(111), at 13.7 per nm²", "note": "Back bonds broken in the cell: 41. Added atoms that lie beneath a neighbour: 7. Atoms other than H, N, O, S and halogens that lie over 1.2 Å from the starting places that they best match: 5 Cu (up to 4.8 Å; 5 lifted by over 1.5 Å, and at most 4.6). New bonds among the surface's own atoms: 7 Cu–Cu.", "r²SCAN+rVV10": 0.97, "RPBE": 1.52, "rev-vdW-DF2": 1.1}, {"member": "bare Ir(111), at 11.8 per nm²", "note": "The added atoms lie on the surface, and break none of its back bonds.", "r²SCAN+rVV10": 0.46, "RPBE": 0.94, "rev-vdW-DF2": 0.53}, {"member": "bare Rh(111), at 12.1 per nm²", "note": "Back bonds broken in the cell: 15. Added atoms that lie beneath a neighbour: 3. Its own record lists a doubt.", "r²SCAN+rVV10": 0.23, "RPBE": 0.79, "rev-vdW-DF2": 0.33}, {"member": "bare Ru(0001), at 11.9 per nm²", "note": "Back bonds broken in the cell: 6. Added atoms that lie beneath a neighbour: 2.", "r²SCAN+rVV10": -0.39, "RPBE": 0.19, "rev-vdW-DF2": -0.29}], "agreement": {"margin": 0.03, "all methods": {"on_each_member's_sign": {"agree": 5, "disagree": 1}, "on_each_pair's_order": {"agree": 15, "disagree": 0}}, "RPBE against r²SCAN+rVV10": {"on_each_member's_sign": {"agree": 5, "disagree": 1}, "on_each_pair's_order": {"agree": 15, "disagree": 0}, "mean_difference": 0.573, "mean_absolute_difference_as_percent_of_the_mean_size": 52.4, "mean_absolute_difference_in_changes_between_members_as_percent_of_their_mean_size": 5.4}, "rev-vdW-DF2 against r²SCAN+rVV10": {"on_each_member's_sign": {"agree": 6, "disagree": 0}, "on_each_pair's_order": {"agree": 15, "disagree": 0}, "mean_difference": 0.103, "mean_absolute_difference_as_percent_of_the_mean_size": 9.4, "mean_absolute_difference_in_changes_between_members_as_percent_of_their_mean_size": 2.5}}}, {"quantity": "the change of the work function, in eV", "methods_and_checks": [{"for": ["bare Ag(111), at 10.4 per nm²", "bare Al(111), at 10.9 per nm²", "bare Cu(111), at 13.7 per nm²", "bare Rh(111), at 12.1 per nm²", "bare Ru(0001), at 11.9 per nm²"], "about": "r²SCAN+rVV10, on the lowest structures that a search on learned potentials and DFT's relaxations found. A mean or a change counts from the starting surface. RPBE and rev-vdW-DF2 are single points on the r²SCAN+rVV10 structures and lattice, and of those only rev-vdW-DF2 has dispersion. The cell keeps the untreated lattice, so a modified layer can be strained. Energies have no zero-point, thermal or spin–orbit terms, and none is a barrier. Against measurements, r²SCAN+rVV10 overbound atoms on metals by a mean 12% of their bonds (28% for halogens), where RPBE erred by 5%, and its shifts of levels were off by 38%. Both missed our marks. A rebuilt layer's shift of levels depends on the structure that its search ended in, which all the methods share. In 76 such layers a second search moved it by a mean 22% (0.24 eV) in r²SCAN+rVV10, and by up to 2 eV, with a change of sign. It moved 78 plain overlayers' shifts by a mean 4%, and seven of those by 0.05 to 0.5 eV."}, {"for": ["bare Ir(111), at 11.8 per nm²"], "about": "r²SCAN+rVV10, on the lowest structures that a search on learned potentials and DFT's relaxations found. A mean or a change counts from the starting surface. RPBE and rev-vdW-DF2 are single points on the r²SCAN+rVV10 structures and lattice, and of those only rev-vdW-DF2 has dispersion. The cell keeps the untreated lattice, so a modified layer can be strained. Energies have no zero-point, thermal or spin–orbit terms, and none is a barrier. Against measurements, r²SCAN+rVV10 overbound atoms on metals by a mean 12% of their bonds (28% for halogens), where RPBE erred by 5%, and its shifts of levels were off by 38%. Both missed our marks."}], "members": [{"member": "bare Ag(111), at 10.4 per nm²", "r²SCAN+rVV10": 1.48, "RPBE": 1.4, "rev-vdW-DF2": 1.35}, {"member": "bare Al(111), at 10.9 per nm²", "r²SCAN+rVV10": -0.23, "RPBE": -0.23, "rev-vdW-DF2": -0.1}, {"member": "bare Cu(111), at 13.7 per nm²", "r²SCAN+rVV10": 0.1, "RPBE": 0.08, "rev-vdW-DF2": 0.13}, {"member": "bare Ir(111), at 11.8 per nm²", "r²SCAN+rVV10": 1.08, "RPBE": 1.02, "rev-vdW-DF2": 1.0}, {"member": "bare Rh(111), at 12.1 per nm²", "note": "Its own record lists a doubt.", "r²SCAN+rVV10": 0.48, "RPBE": 0.44, "rev-vdW-DF2": 0.39}, {"member": "bare Ru(0001), at 11.9 per nm²", "r²SCAN+rVV10": 0.73, "RPBE": 0.71, "rev-vdW-DF2": 0.67}], "agreement": {"margin": 0.03, "all methods": {"on_each_member's_sign": {"agree": 6, "disagree": 0}, "on_each_pair's_order": {"agree": 15, "disagree": 0}}, "RPBE against r²SCAN+rVV10": {"on_each_member's_sign": {"agree": 6, "disagree": 0}, "on_each_pair's_order": {"agree": 15, "disagree": 0}, "mean_difference": -0.0367, "mean_absolute_difference_as_percent_of_the_mean_size": 5.4, "mean_absolute_difference_in_changes_between_members_as_percent_of_their_mean_size": 4.6}, "rev-vdW-DF2 against r²SCAN+rVV10": {"on_each_member's_sign": {"agree": 6, "disagree": 0}, "on_each_pair's_order": {"agree": 15, "disagree": 0}, "mean_difference": -0.0333, "mean_absolute_difference_as_percent_of_the_mean_size": 12.7, "mean_absolute_difference_in_changes_between_members_as_percent_of_their_mean_size": 14.3}}}]}